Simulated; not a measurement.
{"formula": "C20H24N2O6", "space_group": "P-1", "property": "relaxed structure and formation energy", "method": {"name": "r²SCAN+rVV10", "program": "dft", "known_error": "On molecular and organic crystals with hydrogen in our tests, none with a Hubbard U, it put 14 formation energies 0.1 eV per atom below their measured enthalpies, and made volumes 5% too small, on average. Its competing phases and elements may have used any of our builds. Put on one zero, their energies agreed within 0.13 meV per atom in nine of ten, but about one magnetic run in fifty ended in another state."}, "notes": ["The hull is built from a list of measured and predicted phases of these elements, in the same method. Most of those were relaxed by a learned potential and then loosely by DFT, which in a few left the potential's cell as it was.", "The formation energy leaves out zero-point energy, which matters with so much hydrogen.", "The cohesive energy is relative to free atoms, and not to free molecules.", "An organic compound can lie far above the hull and still keep, since its bonds change only over high barriers.", "The groups are judged by their atoms' distances, and leave out bonds to metals.", "A label such as C1 counts that element's sites, in the structure's order.", "The formation energy is relative to graphite, H₂ molecules, O₂ molecules and N₂ molecules.", "Our list of phases has no other structure of this formula, so none was compared.", "In a crystal of molecules, the gap in r²SCAN+rVV10 was typically 35 to 45% narrower than by G₀W₀ in our tests."], "values": {"formation_energy_eV_per_atom": -0.195, "energy_above_hull_meV_per_atom": 270, "cohesive_energy_eV_per_atom": 4.75, "band_gap_eV": 2.2, "gap_is_direct": false, "least_direct_gap_eV": 2.28, "density_g_per_cm3": 1.42, "volume_Å3_per_atom": 8.73, "magnetic_order": "none", "covalent_groups_of_non_metals_per_formula_unit": {"C20H24N2O6": 1}, "dimensions_of_bonding": 0, "is_polar": false, "nearest_neighbours_Å": {"C–H": 1.08, "C–N": 1.3, "C–O": 1.34, "C–C": 1.39}, "neighbours": {"C1 and C4": "1 H at 1.08 Å and 2 C at 1.39 to 1.40 Å (C–C–C 119°)", "C2, C5 and C6": "1 O at 1.34 to 1.35 Å and 2 C at 1.39 to 1.42 Å", "C3, C8 and C10": "3 H at 1.09 Å and 1 O at 1.43 Å", "C7": "3 C (2 at 1.42 and 1 at 1.44 Å)", "C9": "1 H at 1.09 Å, 1 N at 1.30 Å and 1 C at 1.44 Å (N–C–C 125°)", "H1, H2, H3, H4, H5, H6, H7, H8, H9, H10, H11 and H12": "1 C at 1.08 to 1.09 Å", "O1, O2 and O3": "2 C at 1.34 to 1.43 Å (118° apart)", "N": "1 C at 1.30 Å and 1 N at 1.38 Å (C–N–N 111°)"}, "lowest_mixture_of_other_formulas": [{"formula": "C", "share_of_atoms": 0.356}, {"formula": "NH3·H2O", "space_group": "Pbca", "share_of_atoms": 0.269, "formation_energy_eV_per_atom": -0.675}, {"formula": "H2O", "space_group": "R-3", "share_of_atoms": 0.231, "formation_energy_eV_per_atom": -1.067, "structure_is_from": "the Materials Project"}, {"formula": "CH4", "space_group": "I-43m", "share_of_atoms": 0.144, "formation_energy_eV_per_atom": -0.258, "structure_is_from": "the Materials Project"}], "energy_above_that_mixture_meV_per_atom": 270}, "structure": {"cell": {"a": 7.204, "b": 7.221, "c": 9.432, "alpha": 71.81, "beta": 78.88, "gamma": 80.14}, "sites": [["C", "2i", 0.0345, 0.2304, 0.1017], ["C", "2i", 0.0193, 0.7354, 0.6049], ["C", "2i", 0.0984, 0.2146, 0.6232], ["C", "2i", 0.1549, 0.178, 0.3368], ["C", "2i", 0.1389, 0.6865, 0.8387], ["C", "2i", 0.1798, 0.1612, 0.1912], ["C", "2i", 0.1726, 0.6665, 0.69], ["C", "2i", 0.2706, 0.6548, 0.0596], ["C", "2i", 0.3585, 0.5839, 0.6356], ["C", "2i", 0.4843, 0.9759, 0.22], ["H", "2i", 0.0611, 0.2169, -0.0115], ["H", "2i", 0.0413, 0.244, 0.7305], ["H", "2i", 0.1387, 0.0569, 0.6422], ["H", "2i", 0.1658, 0.5683, 0.1416], ["H", "2i", 0.2199, 0.2963, 0.569], ["H", "2i", 0.2325, 0.8108, 0.0507], ["H", "2i", 0.268, 0.1232, 0.4045], ["H", "2i", 0.4108, 0.6067, 0.0938], ["H", "2i", 0.4245, 0.8598, 0.3149], ["H", "2i", 0.4042, 0.0877, 0.8527], ["H", "2i", 0.4672, 0.554, 0.7086], ["H", "2i", 0.4577, 0.9224, 0.7399], ["O", "2i", 0.0529, 0.7169, 0.465], ["O", "2i", 0.2882, 0.6214, 0.9161], ["O", "2i", 0.3429, 0.0785, 0.1262], ["N", "2i", 0.4057, 0.5402, 0.509]], "relaxed_in": "r²SCAN+rVV10", "before_relaxation": {"source": "a measured one from the Crystallography Open Database", "space_group": "P-1", "cell": {"a": 7.385, "b": 7.404, "c": 9.544, "alpha": 71.41, "beta": 78.09, "gamma": 79.45}, "sites": [["C", "2i", 0.0257, 0.228, 0.1045], ["C", "2i", 0.0266, 0.7366, 0.6062], ["C", "2i", 0.0917, 0.2243, 0.6173], ["C", "2i", 0.1441, 0.177, 0.3354], ["C", "2i", 0.1438, 0.6884, 0.8356], ["C", "2i", 0.1676, 0.1596, 0.1917], ["C", "2i", 0.1762, 0.6685, 0.6887], ["C", "2i", 0.2718, 0.6461, 0.0571], ["C", "2i", 0.3596, 0.5819, 0.6342], ["C", "2i", 0.4693, 0.9785, 0.2158], ["H", "2i", 0.0443, 0.2178, 0.0078], ["H", "2i", 0.0516, 0.2495, 0.7123], ["H", "2i", 0.1302, 0.0892, 0.633], ["H", "2i", 0.1749, 0.5759, 0.1234], ["H", "2i", 0.1945, 0.2939, 0.5631], ["H", "2i", 0.2399, 0.7801, 0.0499], ["H", "2i", 0.2406, 0.1318, 0.3917], ["H", "2i", 0.3873, 0.5992, 0.0954], ["H", "2i", 0.4173, 0.8834, 0.3022], ["H", "2i", 0.4303, 0.0827, 0.8415], ["H", "2i", 0.4593, 0.557, 0.6936], ["H", "2i", 0.4843, 0.9302, 0.7527], ["O", "2i", 0.0594, 0.7158, 0.467], ["O", "2i", 0.2914, 0.6209, 0.9115], ["O", "2i", 0.3279, 0.0755, 0.1254], ["N", "2i", 0.4062, 0.5425, 0.5084]]}}, "measured": ["Measured at 100 K: a = 7.385 Å, b = 7.404 Å, c = 9.544 Å, α = 71.41°, β = 78.09° and γ = 79.45° (Fun et al., Acta Crystallographica E, 2010; COD 2227774). The relaxed volume is 5.4% smaller. In the measured cell, the relaxed fractional coordinates put every atom but H within 0.13 Å of its measured place, and every H within 0.28 Å. A measured place of H is often rough, above all where it was found with X-rays, which hardly see H and put it too near the atom that it is bonded to."], "notes_on_the_results": {"notes": ["DFT reaches this structure both by itself and after a learned potential has taken the relaxation's first steps. No distortion of lower symmetry was looked for, except any that an order of spins or orbitals brings, so the crystal may be unstable against one.", "Its volume ends 5% smaller than in the measured structure from which it began. The calculation leaves out thermal and zero-point expansion.", "The strongest bonds, judged by their lengths, form separate C₂₀H₂₄O₆N₂ groups, and the shortest contact between those is H–H at 2.13 Å. Between atoms other than H it is O–O at 3.19 Å.", "No moments survive from a start with parallel spins.", "The band gap is indirect, from the zone-boundary point k = (0, 0.5, 0.5) to the zone-boundary point k = (0.5, 0, 0). The least direct gap lies at a point near k = (−0.17, 0.33, 0.25). Here k is in the reciprocal axes of the conventional cell."]}, "run_times": {"relaxation_and_ground_state": ["The learned potential PET-MAD, first guess at the structure, which DFT may not use (52 atoms): 53 s on 4 vCPUs (AMD EPYC).", "r²SCAN+rVV10 single point, 2 runs (52 atoms, spin-polarised): 12 s (18 k-points) and 12 s (3×3×3 k-mesh) on 16 vCPUs (AMD EPYC).", "r²SCAN+rVV10 relaxation, 4 runs (52 atoms): from 16 s (18 k-points, 7 steps) to 26 s (18 k-points, 16 steps) on 16 vCPUs (AMD EPYC), summing to 85 s.", "r²SCAN+rVV10 single point with band energies, 3 runs (52 atoms, 24 k-points): from 9 s (bands at 15 k-points) to 36 s (bands at 104 k-points) on 16 vCPUs (AMD EPYC), summing to 56 s.", "Together these used 48 vCPU-minutes."]}}